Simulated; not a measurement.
{"formula": "C9H8Br2O3", "space_group": "P2_1", "property": "refractive index and optical absorption", "method": {"name": "r²SCAN+rVV10 by independent particles, moved to HSE06's gap, without excitons, local fields, phonons or spin–orbit coupling", "program": "dft", "known_error": "In our tests on three crystals of molecules or rare-gas atoms the refractive index was 6 to 9% too high, partly because their relaxed cells are denser than the measured ones."}, "notes": ["Local fields, which are strong in a molecule or a molecular ion, would lower the index most along its bonds, and can halve the birefringence, though they hardly changed a carbonate's.", "The onsets rest on HSE06's gap, which is too narrow in such crystals, and leave out excitons, which lower a real edge and so take back much of that error, or reverse it. In our two tests, that gap lay 0.3 and 0.4 eV above the measured edge of absorption.", "Coordinates of k are in the reciprocal axes of the conventional cell.", "The remaining notes are on the crystal's structure and ground state.", "In a crystal of molecules, the gap in r²SCAN+rVV10 was typically 35 to 45% narrower than by G₀W₀ in our tests."], "values": {"refractive_index_at_long_wavelengths": 1.8, "electronic_permittivity": 3.22, "refractive_index_at_589_nm": 1.85, "refractive_index_at_589_nm_by_polarisation": {"along a": 1.65, "perpendicular to the ab plane": 1.82, "along b": 2.04}, "birefringence_at_long_wavelengths": 0.326, "birefringence_at_589_nm": 0.39, "abbe_number": 20, "onset_of_direct_absorption_at_1_per_μm_eV": 3.43, "onset_above_band_gap_eV": 0.19, "onset_of_direct_absorption_at_10_per_μm_eV": 3.75, "direct_absorption_at_589_nm_per_μm": 0, "efficiency_of_an_ideal_solar_cell_0.5_μm_thick_by_direct_absorption_percent": 1.5}, "structure": {"cell": {"a": 6.881, "b": 8.096, "c": 8.583, "beta": 98.11}, "sites": [["C", "2a", 0.0018, 0, 0.3817], ["C", "2a", 0.1645, 0.0937, 0.3262], ["C", "2a", 0.1846, 0.255, 0.305], ["C", "2a", 0.2697, 0.0949, 0.9897], ["C", "2a", 0.2842, 0.9677, 0.0923], ["C", "2a", 0.2977, 0.267, 0.0472], ["C", "2a", 0.3399, 0.0069, 0.2682], ["C", "2a", 0.3644, 0.2799, 0.2248], ["C", "2a", 0.4287, 0.8673, 0.3703], ["H", "2a", 0.0719, 0.4261, 0.7167], ["H", "2a", 0.061, 0.9098, 0.4716], ["H", "2a", 0.0853, 0.3529, 0.3255], ["H", "2a", 0.2513, 0.6155, 0.6302], ["H", "2a", 0.3251, 0.7659, 0.3739], ["H", "2a", 0.4485, 0.3929, 0.2513], ["H", "2a", 0.4397, 0.3208, 0.6723], ["H", "2a", 0.4686, 0.9154, 0.4891], ["O", "2a", 0.1329, 0.6043, 0.555], ["O", "2a", 0.2613, 0.3876, 0.9639], ["O", "2a", 0.4815, 0.1388, 0.2727], ["Br", "2a", 0.1981, 0.0732, 0.7706], ["Br", "2a", 0.2397, 0.7478, 0.0316]], "relaxed_in": "r²SCAN+rVV10", "starting_structure": "a measured one from the Crystallography Open Database"}, "ground_state": {"method": "r²SCAN+rVV10", "program": "dft", "energy_above_hull_meV_per_atom": 345, "magnetic_order": "none"}, "notes_on_the_results": {"notes": ["Every transition is moved up by 0.97 eV, which makes the least direct gap 3.38 eV, as in HSE06. The band gap in HSE06 is 3.24 eV, and without phonons nothing is absorbed between the two.", "The transition across r²SCAN+rVV10's least direct gap, at the zone-boundary point k = (0, 0, 0.5), is weak: its Kane energy 2|p|²/m is 0.01 eV, as a mean over polarisations. The first transition at that point whose mean Kane energy is 1 eV or more lies 2.64 eV higher.", "Some polarisation reaches 1 per μm at 3.40 eV, and at 3.70 eV all of them do, a spread of 0.30 eV. The first polarisation lies along b and the last at 21° from c, 90° apart.", "Up to 10 eV, the mean ε₂, smoothed by 0.1 eV, has 5 peaks, of which the lowest in energy and the most prominent are 1.6 at 3.9 eV, 2.7 at 6.2 eV, 1.1 at 7.9 eV and 2.4 at 9.5 eV."]}, "run_times": {"this_property": ["HSE06 single point with band energies (44 atoms, 24 k-points, bands at 5 k-points): 38 s on 16 vCPUs (Intel Xeon).", "r²SCAN+rVV10 single point with independent-particle optics (44 atoms, 36 k-points, 188 bands, k·p interpolation between the k-points): 35 s on 16 vCPUs (AMD EPYC).", "r²SCAN+rVV10 single point with independent-particle optics (44 atoms, 36 k-points, 1 k-point for the optics, 59 empty bands): 27 s on 16 vCPUs (Intel Xeon).", "Together these used 27 vCPU-minutes."]}}